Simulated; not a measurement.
{"material": "Pd(001) on TiC(001) (rock salt structure)", "family": "metal films on ceramics with which they would react", "design": {"metal": "Pd(001)", "substrate": "TiC(001)"}, "interface": "Pd(001) on TiC(001) (rock salt structure)", "metal_structure": "fcc", "model": "A clean film on a clean face, at 0 K. It is strained to a common cell with at least six of its atoms to a layer, and never to a smaller one or a multiple of that, even where the two lattices match, so it usually meets the face at many different sites. The work of adhesion is the work to part them, or twice the metal's surface energy if that is less. The contact angle follows from it by the Young–Dupré equation.", "method": "r²SCAN+rVV10 with PAW at 450 eV, in the DFT code. The learned potential PET-MAD searched for the face's reconstruction and the film's placing, and DFT relaxed the lowest that it found, with the ceramic's lower half held and the film's outer layers rigid. There is no dipole correction. Each material's crystal and surface energy, and an insulator's band edges, were calculated once beforehand, and aren't among this design's timed runs.", "check_against_measurements": {"summary": "This method failed its check. On 45 pairs that would react, changes in the work of adhesion were 1.3 J/m² from those of liquid drops, mostly read at second hand, where 0.45 was allowed and predicting none gives 0.94. Under half of the large changes had the right sign. The drops' works were divided by 0.78, for temperature. A real drop lies on the products of its reaction, while this film lies on the unreacted crystal. The angle was not scored, and the height and any barrier are unchecked.", "properties": {}}, "known_limit": "The work to part is the strained film's, while the metal's surface energy is the unstrained one. The contact angle, the cap on the work of adhesion and any interface energy therefore mix the two, and may be biased where the strain changes the film's area by over 5%, as it does in this cell. The size of that bias wasn't calculated.", "work_of_adhesion_J_per_m2": 3.02, "work_to_part_J_per_m2": 3.02, "work_to_part_before_sides_relax_J_per_m2": 3.18, "work_to_part_by_PET_MAD_J_per_m2": 2.42, "given_back_as_sides_relax_J_per_m2": {"film": 0.14, "ceramic": 0.02}, "contact_angle_degrees": 64, "metal_surface_energy_J_per_m2": 2.1, "ceramic_surface_energy_mean_of_both_faces_J_per_m2": 2.1, "first_layer_above_highest_ceramic_atom_angstrom": 2.09, "first_layer_to_nearest_ceramic_atom": {"Pd–C": {"least_angstrom": 2.05, "mean_angstrom": 2.41, "film_atoms": 13, "film_atoms_near_the_least": 9, "near_means_within_angstrom": 0.35}, "Pd–Ti": {"least_angstrom": 2.49, "mean_angstrom": 2.59, "film_atoms": 13, "film_atoms_near_the_least": 12, "near_means_within_angstrom": 0.35}}, "in_the_top_angstrom_of_a_cell_of_the_bare_face": "1 C and 1 Ti", "area_angstrom2": 93.3, "film_principal_strains": [-0.0262, -0.0262], "angle_as_laid_between_film_shortest_in_plane_bond_and_face_shortest_repeat_degrees": 37.9, "k_mesh": [3, 3, 1], "structure_relaxed_by_PET_MAD": {"cell_angstrom": [[3.055, 9.166, 0.0], [-9.166, 3.055, 0.0], [0.0, 0.0, 25.753]], "elements": ["C", "C", "C", "C", "C", "C", "C", "C", "C", "C", "Ti", "Ti", "Ti", "Ti", "Ti", "Ti", "Ti", "Ti", "Ti", "Ti", "C", "C", "C", "C", "C", "C", "C", "C", "C", "C", "Ti", "Ti", "Ti", "Ti", "Ti", "Ti", "Ti", "Ti", "Ti", "Ti", "C", "C", "C", "C", "C", "C", "C", "C", "C", "C", "Ti", "Ti", "Ti", "Ti", "Ti", "Ti", "Ti", "Ti", "Ti", "Ti", "C", "C", "C", "C", "C", "C", "C", "C", "C", "C", "Ti", "Ti", "Ti", "Ti", "Ti", "Ti", "Ti", "Ti", "Ti", "Ti", "Pd", "Pd", "Pd", "Pd", "Pd", "Pd", "Pd", "Pd", "Pd", "Pd", "Pd", "Pd", "Pd", "Pd", "Pd", "Pd", "Pd", "Pd", "Pd", "Pd", "Pd", "Pd", "Pd", "Pd", "Pd", "Pd", "Pd", "Pd", "Pd", "Pd", "Pd", "Pd", "Pd", "Pd", "Pd", "Pd", "Pd", "Pd", "Pd", "Pd", "Pd", "Pd", "Pd", "Pd", "Pd", "Pd", "Pd", "Pd", "Pd", "Pd", "Pd", "Pd"], "positions_angstrom": [[-4.583, 4.582, 5.5], [-4.583, 7.637, 5.5], [-4.583, 10.692, 5.5], [-1.527, 4.582, 5.5], [-1.527, 7.637, 5.5], [-1.527, 10.692, 5.5], [-7.638, 4.582, 5.5], [-7.638, 7.637, 5.5], [1.528, 7.637, 5.5], [-1.527, 1.527, 5.5], [-6.11, 3.055, 5.599], [-6.11, 6.11, 5.599], [-6.11, 9.166, 5.599], [-3.055, 3.055, 5.599], [-3.055, 6.11, 5.599], [-3.055, 9.166, 5.599], [-6.11, 12.221, 5.599], [0.0, 3.055, 5.599], [0.0, 6.11, 5.599], [0.0, 9.166, 5.599], [-6.111, 3.055, 7.687], [-6.111, 6.111, 7.687], [-6.111, 9.166, 7.687], [-3.055, 3.055, 7.687], [-3.055, 6.111, 7.687], [-3.055, 9.166, 7.687], [0.0, 0.0, 7.687], [0.0, 3.055, 7.687], [0.0, 6.111, 7.687], [0.0, 9.166, 7.687], [-4.583, 4.583, 7.687], [-4.583, 7.638, 7.687], [-4.583, 10.694, 7.687], [-1.528, 4.583, 7.687], [-1.528, 7.638, 7.687], [-4.583, 1.528, 7.687], [-7.638, 4.583, 7.687], [1.528, 4.583, 7.687], [1.528, 7.638, 7.687], [-1.528, 1.528, 7.687], [-4.586, 4.58, 9.845], [-4.58, 7.631, 9.845], [-4.582, 10.691, 9.837], [-1.527, 4.581, 9.837], [-1.532, 7.633, 9.853], [-4.585, 1.532, 9.853], [-7.638, 4.586, 9.845], [1.534, 4.582, 9.845], [1.533, 7.63, 9.854], [-1.52, 1.53, 9.853], [-6.109, 3.065, 9.836], [-6.109, 6.111, 9.84], [-6.109, 9.159, 9.836], [-3.052, 3.054, 9.841], [-3.062, 6.111, 9.836], [-3.051, 9.168, 9.841], [-0.001, -0.0, 9.842], [0.01, 3.057, 9.835], [0.0, 6.115, 9.842], [0.002, 9.167, 9.853], [-6.112, 3.075, 12.065], [-6.108, 6.11, 12.077], [-6.104, 9.146, 12.067], [-3.044, 3.063, 12.042], [-3.072, 6.107, 12.067], [-3.062, 9.176, 12.038], [0.011, -0.009, 12.041], [0.021, 3.059, 12.068], [-0.007, 6.102, 12.039], [0.002, 9.166, 11.993], [-4.585, 4.556, 11.935], [-4.554, 7.634, 11.933], [-4.581, 10.693, 11.901], [-1.526, 4.584, 11.901], [-1.517, 7.625, 11.955], [-1.54, 10.685, 11.954], [-7.663, 4.587, 11.934], [-7.632, 7.664, 11.934], [1.544, 7.647, 11.956], [-1.533, 1.543, 11.956], [-4.461, 19.308, 14.387], [-7.082, 13.874, 14.385], [-9.168, 12.226, 14.06], [-6.499, 17.695, 14.072], [-8.768, 15.923, 14.077], [-10.813, 14.315, 14.381], [-12.853, 12.618, 14.076], [-8.194, 19.735, 14.385], [-10.274, 18.196, 14.078], [-12.362, 16.387, 14.08], [-5.471, 11.832, 14.074], [-12.078, 20.29, 14.076], [-5.003, 15.42, 14.08], [-5.596, 9.866, 16.229], [-5.134, 13.644, 16.274], [-7.275, 11.998, 16.308], [-4.685, 17.363, 16.275], [-6.803, 15.789, 16.23], [-8.939, 14.117, 16.307], [-11.051, 12.45, 16.304], [-6.337, 19.498, 16.307], [-8.467, 17.819, 16.229], [-10.591, 16.254, 16.275], [-12.728, 14.578, 16.229], [-10.135, 19.965, 16.276], [-12.221, 18.337, 16.132], [-4.464, 19.273, 18.307], [-7.049, 13.867, 18.307], [-9.164, 12.222, 18.307], [-6.579, 17.628, 18.307], [-8.694, 15.983, 18.307], [-10.809, 14.337, 18.307], [-12.924, 12.692, 18.307], [-8.224, 19.743, 18.307], [-10.339, 18.098, 18.307], [-12.454, 16.453, 18.307], [-5.404, 11.752, 18.307], [-11.984, 20.213, 18.307], [-4.934, 15.513, 18.307], [-5.639, 9.872, 20.253], [-5.169, 13.632, 20.253], [-7.284, 11.987, 20.253], [-4.699, 17.393, 20.253], [-6.814, 15.748, 20.253], [-8.929, 14.102, 20.253], [-11.044, 12.457, 20.253], [-6.344, 19.508, 20.253], [-8.459, 17.863, 20.253], [-10.574, 16.218, 20.253], [-12.689, 14.572, 20.253], [-10.104, 19.978, 20.253], [-12.219, 18.333, 20.253]]}, "structure_relaxed_by_DFT": {"cell_angstrom": [[3.055, 9.166, 0.0], [-9.166, 3.055, 0.0], [0.0, 0.0, 25.753]], "elements": ["C", "C", "C", "C", "C", "C", "C", "C", "C", "C", "Ti", "Ti", "Ti", "Ti", "Ti", "Ti", "Ti", "Ti", "Ti", "Ti", "C", "C", "C", "C", "C", "C", "C", "C", "C", "C", "Ti", "Ti", "Ti", "Ti", "Ti", "Ti", "Ti", "Ti", "Ti", "Ti", "C", "C", "C", "C", "C", "C", "C", "C", "C", "C", "Ti", "Ti", "Ti", "Ti", "Ti", "Ti", "Ti", "Ti", "Ti", "Ti", "C", "C", "C", "C", "C", "C", "C", "C", "C", "C", "Ti", "Ti", "Ti", "Ti", "Ti", "Ti", "Ti", "Ti", "Ti", "Ti", "Pd", "Pd", "Pd", "Pd", "Pd", "Pd", "Pd", "Pd", "Pd", "Pd", "Pd", "Pd", "Pd", "Pd", "Pd", "Pd", "Pd", "Pd", "Pd", "Pd", "Pd", "Pd", "Pd", "Pd", "Pd", "Pd", "Pd", "Pd", "Pd", "Pd", "Pd", "Pd", "Pd", "Pd", "Pd", "Pd", "Pd", "Pd", "Pd", "Pd", "Pd", "Pd", "Pd", "Pd", "Pd", "Pd", "Pd", "Pd", "Pd", "Pd", "Pd", "Pd"], "positions_angstrom": [[-4.583, 4.582, 5.5], [-4.583, 7.637, 5.5], [-4.583, 10.692, 5.5], [-1.527, 4.582, 5.5], [-1.527, 7.637, 5.5], [-1.527, 10.692, 5.5], [-7.638, 4.582, 5.5], [-7.638, 7.637, 5.5], [1.528, 7.637, 5.5], [-1.527, 1.527, 5.5], [-6.11, 3.055, 5.599], [-6.11, 6.11, 5.599], [-6.11, 9.166, 5.599], [-3.055, 3.055, 5.599], [-3.055, 6.11, 5.599], [-3.055, 9.166, 5.599], [-6.11, 12.221, 5.599], [0.0, 3.055, 5.599], [0.0, 6.11, 5.599], [0.0, 9.166, 5.599], [-6.111, 3.055, 7.687], [-6.111, 6.111, 7.687], [-6.111, 9.166, 7.687], [-3.055, 3.055, 7.687], [-3.055, 6.111, 7.687], [-3.055, 9.166, 7.687], [0.0, 0.0, 7.687], [0.0, 3.055, 7.687], [0.0, 6.111, 7.687], [0.0, 9.166, 7.687], [-4.583, 4.583, 7.687], [-4.583, 7.638, 7.687], [-4.583, 10.694, 7.687], [-1.528, 4.583, 7.687], [-1.528, 7.638, 7.687], [-4.583, 1.528, 7.687], [-7.638, 4.583, 7.687], [1.528, 4.583, 7.687], [1.528, 7.638, 7.687], [-1.528, 1.528, 7.687], [-4.584, 4.582, 9.826], [-4.582, 7.637, 9.826], [-4.583, 10.694, 9.824], [-1.528, 4.583, 9.824], [-1.533, 7.637, 9.836], [-4.585, 1.533, 9.836], [-7.639, 4.584, 9.826], [1.529, 4.584, 9.825], [1.529, 7.633, 9.836], [-1.522, 1.529, 9.836], [-6.107, 3.06, 9.821], [-6.111, 6.111, 9.818], [-6.114, 9.161, 9.82], [-3.054, 3.056, 9.826], [-3.06, 6.114, 9.821], [-3.057, 9.168, 9.826], [0.001, -0.002, 9.826], [0.004, 3.052, 9.821], [-0.002, 6.109, 9.826], [-0.0, 9.166, 9.836], [-6.104, 3.075, 12.064], [-6.111, 6.11, 12.057], [-6.117, 9.146, 12.063], [-3.044, 3.065, 12.037], [-3.075, 6.117, 12.063], [-3.066, 9.177, 12.037], [0.01, -0.011, 12.038], [0.02, 3.049, 12.064], [-0.011, 6.1, 12.037], [-0.0, 9.166, 11.989], [-4.582, 4.562, 11.914], [-4.562, 7.639, 11.914], [-4.583, 10.693, 11.9], [-1.527, 4.583, 11.9], [-1.517, 7.629, 11.945], [-1.537, 10.683, 11.945], [-7.659, 4.582, 11.915], [-7.639, 7.659, 11.914], [1.537, 7.648, 11.945], [-1.538, 1.536, 11.946], [-4.451, 19.304, 14.369], [-7.079, 13.88, 14.368], [-9.165, 12.223, 14.035], [-6.508, 17.681, 14.067], [-8.765, 15.931, 14.068], [-10.823, 14.309, 14.367], [-12.874, 12.622, 14.067], [-8.195, 19.733, 14.368], [-10.283, 18.206, 14.048], [-12.348, 16.4, 14.049], [-5.455, 11.824, 14.068], [-12.094, 20.268, 14.048], [-4.991, 15.406, 14.049], [-5.596, 9.862, 16.214], [-5.128, 13.645, 16.252], [-7.275, 11.992, 16.275], [-4.688, 17.351, 16.251], [-6.805, 15.792, 16.214], [-8.935, 14.111, 16.275], [-11.054, 12.454, 16.276], [-6.34, 19.5, 16.275], [-8.469, 17.821, 16.214], [-10.585, 16.26, 16.252], [-12.734, 14.584, 16.214], [-10.147, 19.967, 16.251], [-12.22, 18.333, 16.108], [-4.464, 19.274, 18.267], [-7.049, 13.868, 18.267], [-9.164, 12.223, 18.267], [-6.579, 17.629, 18.267], [-8.694, 15.984, 18.267], [-10.81, 14.338, 18.267], [-12.925, 12.693, 18.267], [-8.224, 19.744, 18.267], [-10.34, 18.099, 18.267], [-12.455, 16.454, 18.267], [-5.404, 11.753, 18.267], [-11.985, 20.214, 18.267], [-4.934, 15.514, 18.267], [-5.639, 9.873, 20.213], [-5.169, 13.634, 20.213], [-7.284, 11.988, 20.213], [-4.699, 17.394, 20.213], [-6.814, 15.749, 20.213], [-8.929, 14.104, 20.213], [-11.044, 12.458, 20.213], [-6.344, 19.509, 20.213], [-8.459, 17.864, 20.213], [-10.574, 16.219, 20.213], [-12.69, 14.574, 20.213], [-10.104, 19.979, 20.213], [-12.22, 18.334, 20.213]]}, "notes_on_the_results": {"warnings": ["By PET-MAD's energies of known phases, these two would react, by 0.12 eV an atom. This is their contact before any new phase has grown."]}, "run_times": ["search of a film's placings with PET-MAD (132 atoms): 93 s on 16 vCPUs (AMD EPYC).", "r²SCAN+rVV10 relaxation of a slab, 5 runs (52 to 132 atoms): 59 to 314 s each on 16 vCPUs (AMD EPYC, Intel Xeon)."]}